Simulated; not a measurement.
{"formula": "ZrS2", "space_group": "P-3m1", "property": "an insulator's gap by self-consistent GW, the same whatever the starting functional", "method": {"name": "QSGW, starting from the crystal as relaxed in r²SCAN+rVV10", "program": "VASP 6.6.1; our DFT code", "as_run": ["QSGW, by VASP on top of our DFT code's G₀W₀, on the structure that r²SCAN+rVV10 relaxed in our DFT code, without spin–orbit coupling or phonons. Starting from HSE06, the levels and orbitals are iterated in both G and the screening."], "by_quantity": ["band gap, least direct gap: QSGW"], "in_general": "Quasiparticle self-consistent GW iterates the levels and orbitals until they reproduce themselves, so it doesn't depend on the starting functional. Its screening lacks the attraction between electrons and holes and is too weak, so its gaps were 0.55 eV wider than measured ones on average over 154 crystals (Großmann and colleagues, 2025). Spin–orbit coupling and phonons, which both narrow gaps, are left out. Our DFT code calculates the first step and VASP the further cycles. Our own scripts extrapolate the first step in plane waves and k-points, add the cycles' change, corrected for their coarse mesh, and interpolate onto denser bands."}, "notes": ["QSGW, by VASP on top of our DFT code's G₀W₀, on the structure that r²SCAN+rVV10 relaxed in our DFT code, without spin–orbit coupling or phonons. Starting from HSE06, the levels and orbitals are iterated in both G and the screening."], "values": {"band_gap_by_QSGW_in_eV": 2.19, "least_direct_gap_by_QSGW_in_eV": 2.86}, "structure": {"cell": {"a": 3.674, "c": 5.86}, "sites": [["Zr", "1a", 0, 0, 0], ["S", "2d", "1/3", "2/3", 0.2462]], "relaxed_in": "r²SCAN+rVV10", "starting_structure": "a calculated one from the Materials Project"}, "notes_on_the_results": {"notes": ["Band gap by QSGW: 2.19 eV, indirect, from Γ to L. The least direct gap is 2.86 eV, at Γ.", "Between the two edge states HSE06 gives a gap of 1.68 eV, one step of GW from it gives 2.09 and QSGW gives 2.19."], "on_the_method": {"caveats": ["The numerical error is about ±0.09 eV, its largest part from the first step's extrapolations."], "uncertainty_of_the_calculation": {"band gap": "0.09 eV"}}}, "run_times": {"this_calculation": ["Our DFT code, G₀W₀@HSE06 quasiparticle energies with their ground state (3 atoms, 144 k-points, 168 bands, 100 eV screening cutoff): 3.0 min on 4 vCPUs (Intel Xeon).", "Our DFT code, G₀W₀@HSE06 quasiparticle energies with their ground state (3 atoms, 240 k-points, 168 bands, 100 eV screening cutoff): 2.2 min on 16 vCPUs (AMD EPYC).", "Our DFT code, G₀W₀@r²SCAN quasiparticle energies with their ground state, 4 runs (3 atoms, 9 k-points): from 5 s (168 bands, 100 eV screening cutoff) to 2.9 min (1,257 bands, 400 eV screening cutoff) on 4 vCPUs (Intel Xeon), summing to 3.9 min.", "Our DFT code, r²SCAN+rVV10 single point with band energies, 2 runs (3 atoms, 144 k-points): 2 s (bands at 5 k-points) and 3 s (bands at 48 k-points) on 4 vCPUs (AMD EPYC)."]}}